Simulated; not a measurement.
{"formula": "InGaCr2O6", "space_group": "R3", "property": "relaxed structure and formation energy", "method": {"name": "r²SCAN+U (U = 1 eV on Cr)", "program": "dft", "known_error": "On oxides and halides with a U in our tests, it missed measured formation enthalpies by 0.03 eV per atom and volumes by 1% on average. Its competing phases and elements may have used any of our builds. Put on one zero, their energies agreed within 0.13 meV per atom in nine of ten, but about one magnetic run in fifty ended in another state."}, "notes": ["A learned potential took the relaxation's first steps, and DFT finished it. No distortion of lower symmetry was looked for, except any that an order of spins or orbitals brings, so the crystal may be unstable against one.", "The hull is built from a list of measured and predicted phases of these elements, in the same method. Most of those were relaxed by a learned potential and then loosely by DFT, which in a few left the potential's cell as it was.", "The energies of the metals with a U, and of O₂, F₂ and Cl₂, each have a shift that is fitted to measured formation enthalpies.", "A label such as Cr1 counts that element's sites, in the structure's order.", "Our list of phases has no other structure of this formula, so none was compared.", "In our tests on oxides, the gap in r²SCAN with a U missed measured ones by 0.5 eV on average, and was about as often too wide as too narrow.", "r²SCAN+U can choose the wrong magnetic order, or give one to a crystal that really has none."], "structure": {"cell": {"a": 5.128, "c": 13.698}, "sites": [["In", "3a", 0, 0, 0], ["Ga", "3a", 0, 0, 0.4921], ["Cr", "3a", 0, 0, 0.2863], ["Cr", "3a", 0, 0, 0.7895], ["O", "9b", 0.0066, 0.3151, 0.8813], ["O", "9b", 0.0314, 0.7266, 0.3865]], "relaxed_in": "r²SCAN+U (U = 1 eV on Cr)", "before_relaxation": {"source": "a calculated one from the Alexandria database", "space_group": "R3", "cell": {"a": 5.209, "c": 13.92}, "sites": [["In", "3a", 0, 0, 0], ["Ga", "3a", 0, 0, 0.4925], ["Cr", "3a", 0, 0, 0.2864], ["Cr", "3a", 0, 0, 0.7895], ["O", "9b", 0.0054, 0.3139, 0.8816], ["O", "9b", 0.0293, 0.7257, 0.3868]]}}, "values": {"formation_energy_eV_per_atom": -2.172, "energy_above_hull_meV_per_atom": 45, "band_gap_eV": 2.73, "gap_is_direct": true, "least_direct_gap_eV": 2.73, "density_g_per_cm3": 6.14, "volume_Å3_per_atom": 10.4, "magnetic_order": "ferromagnetic", "kind_of_order_is_decided_in_this_method": true, "net_moment_μB_per_formula_unit": 6.0, "dimensions_of_bonding": 3, "is_polar": true, "nearest_neighbours_Å": {"Ga–O": 1.95, "Cr–O": 1.97, "In–O": 2.08}, "neighbours": {"In": "6 O (3 at 2.08 and 3 at 2.28 Å) [InO₆ octahedron, angles 75 to 108°]", "Ga": "6 O (3 at 1.95 and 3 at 2.08 Å) [GaO₆ octahedron, angles 77 to 106°]", "Cr1": "6 O (3 at 2.00 and 3 at 2.03 Å) [CrO₆ octahedron, angles 79 to 98°]", "Cr2": "6 O (3 at 1.97 and 3 at 2.03 Å) [CrO₆ octahedron, angles 83 to 98°]", "O1": "1 Ga at 1.95 Å, 2 Cr at 2.00 and 2.03 Å and 1 In at 2.28 Å", "O2": "2 Cr at 1.97 and 2.03 Å, 1 Ga at 2.08 Å and 1 In at 2.08 Å"}, "shortest_distances_of_other_pairs_Å": {"Ga–Cr": 2.82, "In–Cr": 2.88, "In–Ga": 3.67, "Cr–Cr": 3.71}, "lowest_mixture_of_other_formulas": [{"formula": "Cr2O3", "space_group": "R-3c", "share_of_atoms": 0.5, "formation_energy_eV_per_atom": -2.375, "structure_is_from": "the Materials Project"}, {"formula": "InGaO3", "space_group": "P6_3/mmc", "share_of_atoms": 0.5, "formation_energy_eV_per_atom": -2.06, "structure_is_from": "the Materials Project"}], "energy_above_that_mixture_meV_per_atom": 45}, "notes_on_the_results": {"notes": ["Through its 6 O, In shares a face with 1 Cr, edges with 3 Cr, and corners with 6 Ga and 3 Cr. Through its 6 O, Ga shares a face with 1 Cr, edges with 3 Cr, and corners with 6 In and 3 Cr. Through its 6 O, Cr1 shares a face with 1 Ga, edges with 3 In, and corners with 3 Ga and 6 Cr (Cr–O–Cr 134 to 141°). Through its 6 O, Cr2 shares a face with 1 In, edges with 3 Ga, and corners with 3 In and 6 Cr (Cr–O–Cr 134 to 141°).", "The formation energy is relative to tetragonal In, α-Ga, Cr's fitted energy and O₂'s fitted energy.", "Occupations of the d shells' natural orbitals, out of 1 for each spin, with U = 1 eV on Cr: Cr1, majority 0.99, 0.98 × 2, 0.31 × 2 and minority 0.23 × 2, 0.08 × 3; Cr2, majority 0.98 × 3, 0.31 × 2 and minority 0.23 × 2, 0.08 × 3.", "The band gap is direct, at the zone-boundary point k = (0, 0.5, 1). Both edges of the gap belong to the majority spin. Here k is in the reciprocal axes of the conventional cell."]}, "run_times": {"relaxation_and_ground_state": ["The learned potential PET-OMat, first guess at the structure, which DFT may not use (10 atoms): 9 s on 4 vCPUs (Intel Xeon).", "r²SCAN+U single point, 8 runs: from 7 s (10 atoms, 98 k-points, light settings) to 15 s (20 atoms, 49 k-points, spin-polarised, light settings) on 4 vCPUs (AMD EPYC), summing to 88 s.", "r²SCAN+U single point, 9 runs (spin-polarised): from 10 s (20 atoms, 54 k-points, light settings) to 80 s (40 atoms, 128 k-points) on 16 vCPUs (AMD EPYC), summing to 3.8 min.", "r²SCAN+U relaxation, 2 runs (spin-polarised): 9 s (10 atoms, 98 k-points, 6 steps) and 18 s (20 atoms, 54 k-points, 5 steps) on 16 vCPUs (AMD EPYC).", "r²SCAN+U single point with band energies, 2 runs (10 atoms, 8×8×8 k-mesh, spin-polarised): 14 s (bands at 7 k-points) and 20 s (bands at 90 k-points) on 16 vCPUs (AMD EPYC).", "Together these used 84 vCPU-minutes."]}}